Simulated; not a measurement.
{"material": "amorphous SiO₂/largely crystalline HfO₂ with an oxide layer of 75% B and 25% Nb", "family": "dipole layers between amorphous silica and largely crystalline hafnia", "design": {"dopant": "Nb", "codopant": "B", "share": 75}, "added_cations_1e14_per_cm2": {"B": 5.44, "Nb": 1.81}, "method": "Learned potentials made this structure. NEP89 quenched the two films, and PET-MAD relaxed them, and then, with every mass set to 25 u, melted the middle of the stack at 5000 K, held it at 3200 K for 4.5 ps, cooled it to 1400 K in 9 ps and then to 100 K, and relaxed it. r²SCAN at 500 eV (PAW, Γ point, dipole correction) then relaxed it for up to 12 steps, towards 0.12 eV/Å. Atoms tagged 0 stayed where the potentials put them, and those tagged 2 moved as one body. The undoped stacks' and crystalline oxides' values were calculated beforehand in the DFT code, with the same PAW files. A threshold shift is the vacuum step of a blank, which is the same stack with a layer of HfO₂, less this stack's.", "check_against_measurements": "This method missed its check: for six elements, differences between mean shifts were 0.32 V off, where 0.25 was allowed and predicting no change gives 0.44. That supports a large change's direction, and not its size. The other quantities are unchecked. No measured shift was compared for B. No measured shift was compared for Nb.", "limits": "There is no silicon channel, gate metal or fixed charge, and the layer was put at the interface by hand. The potentials have no explicit long-range electrostatics. PET-MAD's energies favour large dipoles more than r²SCAN's do, so it probably exaggerates differences between layers. The slab's free faces can set its gap. The melt's height is fixed by an assumed volume for each oxide, which the added thickness mostly repeats.", "note": "This is one small glass. Its step scatters from glass to glass by 0.6 to 1.2 V, depending on the layer, so only the mean of many is a prediction. A state's shares are as the DFT code divides it among the atoms, and another division would give other shares.", "zero_of_the_shifts": "The blank only adds HfO₂ to HfO₂, which should shift nothing, yet its vacuum step lies 0.26 ± 0.05 V from that of the stack with no layer, for an unknown cause. So the zero of these shifts is unsure by about that much, and those from the blank were mostly more negative than the measured ones. This layer's mean shift is negative from the blank and positive from the stack with no layer, so the calculation doesn't show which way it moves a threshold.", "threshold_shift_of_all_cells_V": {"mean": -0.099, "standard_error": 0.079, "cells": 126, "mean_from_the_stack_with_no_layer": 0.168}, "r2SCAN": {"vacuum_step_hafnia_less_silica_eV": -1.025, "slab_gap_eV": 3.406, "highest_filled_state_shares": {"O": 0.96, "Si": 0.0, "Hf": 0.04, "B": 0.0, "Nb": 0.0}, "lowest_empty_state_shares": {"O": 0.32, "Si": 0.01, "Hf": 0.07, "B": 0.01, "Nb": 0.59}, "threshold_shift_V": -0.398, "largest_force_left_eV_per_angstrom": 0.104, "dopants": {"B": {"effective_coordination_number": 2.71, "oxygen_bond_angstrom": 1.348, "share_of_its_oxygens_on_Si": 0.19, "share_of_its_oxygens_on_Hf": 0.69}, "Nb": {"effective_coordination_number": 4.61, "oxygen_bond_angstrom": 1.906, "share_of_its_oxygens_on_Si": 0.1, "share_of_its_oxygens_on_Hf": 0.8}}, "Si_O_Si_bridges": 45, "oxygens_on_one_Si": 6, "O_O_bonds": 0}, "structure_from_the_learned_potentials": {"cell_angstrom": [10.5, 10.5, 29.0], "elements": "O O Si O O O O O O Si Si O Si Si Si O O O Si O O O Si O O O Si Si O O Si O O O Si O Si O O Si O O O O O Si O Si O Si Si O O Si Si Si O O O O O Si O O O O Si Si O O O O Hf Hf O Hf O O Hf O Hf O O Hf Hf O Hf O Hf O O O O O O Hf O O O O O Hf O Hf O O Hf Hf O O Hf O O O O O O O O O Hf O O O O Hf O O Hf Hf Hf O O Hf O Hf Hf O O O O O Hf O O O O O B Nb Nb O B O O O B B B O O O O O O B", "tags": "1000010001111101010001000001111010010001110111011001110010010001001010101112121211112221212222111111221111212121222121221211221211112222222211221111111111111111111111", "positions_angstrom": [[5.086, 4.394, 10.187], [2.27, 1.735, 8.418], [4.449, 5.534, 6.22], [8.019, 7.15, 5.228], [8.524, 3.012, 6.452], [10.456, 5.093, 10.515], [5.318, 6.712, 5.48], [0.569, 9.319, 8.668], [6.514, 10.289, 7.718], [3.043, 0.792, 9.521], [2.062, 8.116, 11.715], [5.76, 8.383, 9.63], [10.451, 2.17, 12.443], [2.221, 0.421, 12.332], [6.81, 8.898, 8.536], [1.316, 1.896, 18.615], [5.598, 1.404, 5.855], [8.316, 9.072, 9.163], [6.651, 0.181, 6.12], [6.735, 7.722, 7.426], [9.37, 0.597, 7.871], [3.787, 0.716, 12.699], [8.494, 4.187, 7.565], [1.124, 5.967, 8.343], [9.398, 8.479, 6.919], [2.342, 7.92, 7.197], [1.857, 1.486, 6.83], [9.694, 3.68, 10.21], [4.526, 1.006, 10.191], [2.364, 7.021, 12.887], [7.693, 2.469, 12.165], [7.057, 4.287, 8.265], [3.664, 4.377, 12.509], [2.818, 5.676, 6.126], [5.484, 4.293, 8.61], [9.779, 4.94, 15.066], [4.62, 2.615, 6.353], [8.17, 0.663, 5.683], [8.886, 5.684, 7.149], [5.002, 8.212, 11.033], [1.61, 9.432, 12.509], [4.969, 6.631, 11.527], [1.88, 10.378, 6.598], [3.412, 8.478, 10.937], [0.169, 2.575, 10.89], [1.199, 5.979, 9.964], [4.791, 5.529, 7.816], [3.046, 4.489, 14.007], [5.562, 9.515, 11.866], [1.972, 9.331, 7.832], [1.638, 6.504, 6.877], [8.219, 3.399, 10.899], [1.167, 1.365, 13.099], [4.109, 5.26, 11.17], [9.27, 1.555, 6.548], [6.573, 7.714, 5.806], [1.028, 7.442, 10.67], [0.367, 1.914, 6.271], [4.869, 4.063, 5.62], [6.35, 1.576, 11.951], [4.868, 2.918, 7.954], [9.285, 6.987, 6.266], [3.149, 9.836, 8.824], [7.481, 3.461, 13.42], [9.59, 3.572, 8.593], [6.321, 9.27, 5.333], [5.088, 0.585, 11.683], [9.541, 9.507, 8.175], [2.039, 0.756, 10.767], [3.066, 2.214, 6.033], [2.702, 5.495, 10.389], [0.346, 6.641, 5.875], [4.666, 5.093, 19.603], [8.218, 5.876, 18.952], [8.329, 1.078, 18.187], [3.111, 0.804, 22.235], [6.662, 0.62, 20.106], [8.36, 9.896, 21.756], [1.088, 7.196, 19.395], [6.609, 7.491, 23.77], [6.122, 8.258, 17.786], [3.941, 3.186, 19.714], [7.078, 6.447, 17.34], [8.167, 3.677, 15.217], [10.11, 6.052, 22.246], [3.106, 4.677, 23.72], [8.364, 3.387, 23.343], [3.973, 5.426, 14.874], [4.862, 8.638, 23.34], [0.094, 2.598, 16.516], [1.362, 7.168, 21.954], [4.859, 1.922, 21.949], [4.861, 7.17, 21.952], [3.108, 9.928, 23.703], [6.59, 5.588, 20.044], [8.608, 9.942, 19.541], [9.674, 9.705, 17.596], [1.449, 5.238, 13.987], [5.577, 2.243, 17.792], [7.744, 8.165, 19.109], [10.109, 7.49, 23.769], [3.111, 6.051, 22.246], [10.088, 0.814, 20.098], [1.828, 3.604, 19.858], [2.592, 3.225, 14.91], [3.043, 1.186, 16.744], [6.61, 6.054, 22.243], [4.927, 1.182, 19.37], [10.114, 2.237, 23.763], [10.384, 3.579, 19.917], [8.361, 8.641, 23.341], [2.743, 5.666, 20.024], [8.366, 4.646, 21.763], [1.365, 1.921, 21.944], [1.356, 9.893, 21.756], [1.853, 9.815, 17.642], [6.613, 9.933, 23.712], [9.978, 6.175, 19.996], [4.866, 9.894, 21.757], [10.115, 4.68, 23.72], [9.697, 2.524, 18.445], [3.111, 2.234, 23.77], [5.0, 4.614, 17.639], [8.321, 1.758, 15.498], [4.856, 4.644, 21.764], [4.86, 3.387, 23.344], [10.423, 3.54, 13.321], [6.611, 4.68, 23.714], [1.385, 10.387, 19.554], [0.488, 8.742, 16.187], [5.596, 5.875, 15.91], [3.101, 0.747, 20.166], [8.359, 7.17, 21.952], [10.112, 0.802, 22.236], [6.61, 2.24, 23.766], [1.361, 8.637, 23.341], [6.61, 0.805, 22.238], [3.113, 7.488, 23.772], [10.11, 9.931, 23.711], [8.362, 1.921, 21.95], [6.794, 9.789, 16.678], [0.017, 8.826, 19.793], [1.363, 3.386, 23.342], [1.361, 4.642, 21.761], [0.772, 7.232, 17.514], [2.711, 8.543, 19.724], [8.011, 6.794, 12.326], [0.804, 7.442, 14.692], [3.976, 8.489, 19.242], [8.418, 0.072, 16.334], [1.916, 2.752, 16.693], [8.591, 4.169, 17.926], [0.156, 4.56, 14.16], [6.332, 3.748, 16.046], [1.852, 10.053, 15.388], [4.701, 9.6, 18.753], [1.512, 6.713, 13.895], [5.645, 3.432, 17.202], [2.334, 0.015, 16.548], [7.098, 5.91, 14.519], [5.014, 7.657, 16.262], [2.095, 4.177, 17.845], [4.653, 7.294, 19.031], [9.355, 9.485, 15.168], [8.975, 1.502, 12.539], [7.557, 6.373, 13.388]]}, "structure_after_r2SCAN": {"cell_angstrom": [10.5, 10.5, 29.0], "elements": "O O Si O O O O O O Si Si O Si Si Si O O O Si O O O Si O O O Si Si O O Si O O O Si O Si O O Si O O O O O Si O Si O Si Si O O Si Si Si O O O O O Si O O O O Si Si O O O O Hf Hf O Hf O O Hf O Hf O O Hf Hf O Hf O Hf O O O O O O Hf O O O O O Hf O Hf O O Hf Hf O O Hf O O O O O O O O O Hf O O O O Hf O O Hf Hf Hf O O Hf O Hf Hf O O O O O Hf O O O O O B Nb Nb O B O O O B B B O O O O O O B", "tags": "1000010001111101010001000001111010010001110111011001110010010001001010101112121211112221212222111111221111212121222121221211221211112222222211221111111111111111111111", "positions_angstrom": [[5.081, 4.409, 10.185], [2.27, 1.735, 8.418], [4.449, 5.534, 6.22], [8.019, 7.15, 5.228], [8.524, 3.012, 6.452], [10.422, 5.171, 10.492], [5.318, 6.712, 5.48], [0.569, 9.319, 8.668], [6.514, 10.289, 7.718], [3.049, 0.796, 9.519], [2.059, 8.189, 11.734], [5.739, 8.419, 9.616], [10.49, 2.301, 12.523], [2.239, 0.499, 12.338], [6.81, 8.898, 8.536], [1.72, 2.23, 18.724], [5.598, 1.404, 5.855], [8.316, 9.066, 9.159], [6.651, 0.181, 6.12], [6.735, 7.722, 7.426], [9.37, 0.597, 7.871], [3.816, 0.763, 12.678], [8.494, 4.187, 7.565], [1.124, 5.967, 8.343], [9.398, 8.479, 6.919], [2.342, 7.92, 7.197], [1.857, 1.486, 6.83], [9.714, 3.729, 10.202], [4.539, 1.002, 10.171], [2.378, 7.125, 12.927], [7.695, 2.51, 12.104], [7.057, 4.287, 8.265], [3.751, 4.498, 12.564], [2.818, 5.676, 6.126], [5.484, 4.293, 8.61], [9.856, 5.182, 15.085], [4.62, 2.615, 6.353], [8.17, 0.663, 5.683], [8.886, 5.684, 7.149], [5.002, 8.251, 11.028], [1.594, 9.52, 12.499], [4.989, 6.673, 11.5], [1.88, 10.378, 6.598], [3.415, 8.53, 10.958], [0.219, 2.713, 10.973], [1.205, 6.021, 9.97], [4.791, 5.529, 7.816], [3.231, 4.684, 14.09], [5.579, 9.535, 11.867], [1.972, 9.331, 7.832], [1.638, 6.504, 6.877], [8.231, 3.4, 10.826], [1.227, 1.484, 13.122], [4.129, 5.304, 11.171], [9.27, 1.555, 6.548], [6.573, 7.714, 5.806], [1.048, 7.481, 10.685], [0.367, 1.914, 6.271], [4.869, 4.063, 5.62], [6.401, 1.558, 11.89], [4.868, 2.918, 7.954], [9.285, 6.987, 6.266], [3.149, 9.836, 8.824], [7.367, 3.581, 13.263], [9.59, 3.572, 8.593], [6.321, 9.27, 5.333], [5.107, 0.6, 11.663], [9.541, 9.507, 8.175], [2.049, 0.817, 10.768], [3.066, 2.214, 6.033], [2.694, 5.508, 10.422], [0.346, 6.641, 5.875], [5.022, 5.481, 19.675], [8.531, 6.295, 19.028], [8.722, 1.368, 18.189], [3.475, 1.188, 22.308], [7.036, 1.033, 20.17], [8.724, 10.28, 21.83], [1.432, 7.558, 19.471], [6.973, 7.874, 23.843], [6.443, 8.61, 17.762], [4.333, 3.562, 19.797], [7.361, 6.792, 17.356], [8.231, 3.931, 14.956], [10.474, 6.435, 22.32], [3.47, 5.061, 23.793], [8.728, 3.771, 23.416], [4.169, 5.684, 14.887], [5.226, 9.022, 23.414], [0.425, 2.9, 16.651], [1.726, 7.552, 22.027], [5.223, 2.306, 22.023], [5.225, 7.554, 22.025], [3.472, 10.312, 23.776], [6.927, 6.004, 20.132], [8.976, 10.265, 19.583], [9.868, 9.858, 17.598], [1.565, 5.35, 14.092], [5.888, 2.569, 17.84], [8.005, 8.542, 19.161], [10.473, 7.874, 23.842], [3.474, 6.435, 22.32], [10.426, 1.192, 20.153], [2.208, 3.963, 19.942], [2.864, 3.423, 15.007], [3.351, 1.416, 16.767], [6.974, 6.438, 22.317], [5.286, 1.554, 19.459], [10.478, 2.621, 23.836], [10.795, 3.942, 19.981], [8.724, 9.025, 23.414], [3.094, 6.04, 20.081], [8.729, 5.03, 21.837], [1.728, 2.305, 22.018], [1.72, 10.277, 21.829], [2.013, 10.184, 17.692], [6.977, 10.317, 23.786], [10.314, 6.566, 20.076], [5.23, 10.278, 21.83], [10.479, 5.064, 23.794], [9.999, 2.908, 18.54], [3.474, 2.618, 23.843], [5.338, 4.95, 17.713], [8.606, 2.136, 15.531], [5.22, 5.028, 21.837], [5.224, 3.771, 23.418], [10.424, 3.65, 13.459], [6.975, 5.064, 23.788], [1.749, 10.768, 19.638], [0.782, 9.01, 16.238], [5.793, 6.179, 15.968], [3.469, 1.118, 20.246], [8.723, 7.554, 22.025], [10.476, 1.186, 22.31], [6.974, 2.624, 23.839], [1.725, 9.021, 23.414], [6.974, 1.188, 22.311], [3.477, 7.872, 23.846], [10.474, 10.315, 23.785], [8.726, 2.305, 22.023], [7.14, 10.062, 16.563], [0.36, 9.209, 19.846], [1.727, 3.77, 23.416], [1.725, 5.026, 21.834], [1.09, 7.532, 17.604], [3.057, 8.932, 19.749], [8.04, 7.208, 12.353], [0.912, 7.584, 14.8], [4.328, 8.868, 19.271], [8.75, 0.415, 16.344], [2.246, 3.013, 16.836], [8.848, 4.511, 18.218], [0.265, 4.706, 14.257], [6.585, 4.056, 16.069], [2.333, 10.109, 15.443], [5.051, 9.976, 18.778], [1.584, 6.844, 13.988], [5.955, 3.76, 17.259], [2.664, 0.236, 16.587], [7.227, 6.106, 14.475], [5.248, 7.959, 16.307], [2.486, 4.49, 17.905], [4.997, 7.669, 19.074], [9.809, 9.991, 15.149], [9.007, 1.639, 12.592], [7.634, 6.702, 13.383]]}, "run_times": ["melt and quench of 2 cells with the learned potential PET-MAD, 64 runs (166 atoms): 2,622 to 7,358 s each on 4 vCPUs (AMD EPYC, Intel Xeon).", "r²SCAN relaxation, 128 runs (166 atoms): 108 to 1,376 s each on 16 vCPUs (AMD EPYC, Intel Xeon).", "HSE06 single point, 4 runs (166 atoms): 600 to 848 s each on 16 vCPUs (AMD EPYC, Intel Xeon)."]}